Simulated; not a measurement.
{"material": "Cmcm ScGe(010) on P6₃/mmc Cr₂AlC(10-10)", "family": "joints between two conductors", "design": {"substrate": "Cr2AlC", "film": "ScGe", "fit": 1}, "method": "One abrupt interface between two stoichiometric slabs in vacuum, at 0 K, with the film strained to the substrate. Indices are on the axes of each space group's standard setting. Each crystal was relaxed beforehand in r²SCAN+rVV10 in VASP. The learned potential PET-MAD ranked its faces and endings, and with D3 chose the arrangement, and but for magnetic metals and some other magnets set the film's thinning and inner displacements and each slab's far face, which DFT holds as they are. r²SCAN+rVV10 in our DFT code (PAW, 480 eV, dipole correction) relaxed up to 6 Å on each side of the interface, and the same atoms of each slab alone, for up to three pairs of endings. The values are those of the pair with the highest work of separation less the cost of its two cuts, which is the potential's less what the bare slabs gain in DFT.", "check_against_measurements": {"summary": "The works were compared with published values for 30 pairs. The 6 pairs of solid elements, whose values rest on estimated surface energies, were 0.27 J/m² off (root mean square), but the 24 of a metal on a carbide, nitride or boride, mostly measured as liquid drops and then raised by 28% (the median by which the solid metals' calculated surface energies exceed their liquids' measured surface tensions), were 1.3 J/m² too high on average, and their differences hardly beat predicting none (1.15 against 1.26 J/m²). The work functions of 41 faces, nearly all of elements, were 0.31 eV off, and 0.11 eV too low on average. Works between other compounds, and the distance, are unchecked. About a fifth of the library was added after this comparison: most of its magnets, ordered alloys and semimetals, every crystal of over 24 atoms, and those with Pr, Nd or a noble gas.", "properties": {"work of separation": {"bar": "missed, with an error in a change of 1.18 J/m², against a bar of 0.45 and 1.44 for predicting no change", "least_change_taken_as_resolved": "1.45 J/m²"}, "contact potential": {"bar": "missed, with an error in a change of 0.41 eV, against a bar of 0.30 and 0.82 for predicting no change", "least_change_taken_as_resolved": "0.45 eV"}}}, "warnings": ["Cr₂AlC is taken to have no magnetic order, and so has no spin here, whether or not r²SCAN would give it a moment.", "Nothing tests how far the two crystals would react in time, or whether this interface could be grown. Other faces, endings or oxygen contents can give very different values."], "caution": "Some of these results are doubtful; see the notes after them.", "substrate": {"formula": "Cr2AlC", "space_group": "P6_3/mmc", "lattice_lengths_A": [2.824, 2.824, 12.603], "face": "(10-10)", "cells_in_the_ending": 1, "outer_planes_before_relaxing": "Al, Cr₂ at 0.8 Å, C₂ at 1.6 Å, Cr₂Al at 2.4 Å", "on_the_relaxed_bare_face": "each element's outermost atom lies at a depth of 0.0 Å for Al, 1.0 Å for Cr and 1.4 Å for C", "bare_work_function_eV": 4.44}, "film": {"formula": "ScGe", "space_group": "Cmcm", "lattice_lengths_A": [4.009, 10.064, 3.758], "face": "(010)", "cells_in_the_ending": 1, "outer_planes_before_relaxing": "Sc, Ge at 0.5 Å, Ge at 2.3 Å, Sc at 2.7 Å", "on_the_relaxed_bare_face": "each element's outermost atom lies at a depth of 0.0 Å for Sc and 0.2 Å for Ge", "note": "The lattice lengths are the unstrained crystal's, and the bare levels the strained film's.", "bare_work_function_eV": 2.87}, "fit": "7 cells of ScGe(010) on 3 of Cr₂AlC(10-10), with [10-2] along [1-210], in 106.8 Å² and 204 atoms; the film is strained by +3.0% and −1.7% in the plane and −0.3% along its normal", "values": {"work_of_separation_J_per_m2": 1.62, "shortest_distance_across_A": 2.1, "contact_potential_eV": -1.58}, "standard_errors": {}, "definitions": {"work_of_separation_J_per_m2": "The energy to part the interface into two relaxed slabs, with the film still strained.", "shortest_distance_across_A": "The shortest distance between an atom of the substrate and one of the film.", "contact_potential_eV": "The film's work function less the substrate's, on the bare faces that join."}, "search": ["the learned potential PET-MAD, with D3's dispersion, relaxed 32 placings, and has a work of separation of 1.79 J/m² for this one", "Cr₂AlC ends, before relaxing and in one cell of its face, in Al, Cr₂ at 0.8 Å, C₂ at 1.6 Å, Cr₂Al at 2.4 Å", "ScGe ends, before relaxing and in one cell of its face, in Sc, Ge at 0.5 Å, Ge at 2.3 Å, Sc at 2.7 Å"], "other_endings": [], "bonding": "shortest distance across 2.10 Å (Ge–C, the film's atom first); contacts within 1.17 times their covalent radii and 0.7 Å of both atoms' shortest: Ge–C 0.9 per nm² at 2.10 Å, Sc–C 3.7 per nm² at 2.39–2.51 Å, Sc–Cr 8.4 per nm² at 2.54–3.31 Å, Ge–Al 3.7 per nm² at 2.58–2.81 Å, Ge–Cr 5.6 per nm² at 2.60–3.00 Å, Sc–Al 5.6 per nm² at 2.65–3.13 Å", "structure": {"cell_A": [[-8.473, 0.0, 0.0], [-2.824, -12.603, 0.0], [0.0, 0.0, 40.32]], "symbols": "Al Cr Cr C C Cr Cr Al Cr Cr Al C C Cr Cr Al Cr Cr Al C C Cr Cr Al Cr Cr Al C C Cr Cr Al Cr Cr Al C C Cr Cr Al Al Cr Cr C C Cr Cr Al Cr Cr Al C C Cr Cr Al Cr Cr Al C C Cr Cr Al Cr Cr Al C C Cr Cr Al Cr Cr Al C C Cr Cr Al Al Cr Cr C C Cr Cr Al Cr Cr Al C C Cr Cr Al Cr Cr Al C C Cr Cr Al Cr Cr Al C C Cr Cr Al Cr Cr Al C C Cr Cr Al Sc Ge Ge Sc Sc Ge Ge Sc Sc Ge Ge Sc Sc Ge Ge Sc Sc Ge Ge Sc Sc Ge Ge Sc Sc Ge Ge Sc Sc Ge Ge Sc Sc Ge Ge Sc Sc Ge Ge Sc Sc Ge Ge Sc Sc Ge Ge Sc Sc Ge Ge Sc Sc Ge Ge Sc Sc Ge Ge Sc Sc Ge Ge Sc Sc Ge Ge Sc Sc Ge Ge Sc Sc Ge Ge Sc Sc Ge Ge Sc Sc Ge Ge Sc", "substrate_atoms": 120, "positions_from_the_learned_potential_A": [[-8.47, -3.15, 6.9], [-7.06, -5.19, 7.8], [-7.06, -1.12, 7.8], [-8.47, -12.52, 8.24], [-8.47, -6.39, 8.24], [-7.06, -7.32, 9.19], [-7.06, -11.58, 9.19], [-7.06, -3.15, 9.26], [-8.47, -5.26, 9.98], [-8.47, -1.04, 9.98], [-8.47, -9.45, 9.86], [-7.06, -12.57, 10.8], [-7.06, -6.34, 10.8], [-5.65, -7.4, 11.62], [-5.65, -11.51, 11.62], [-5.65, -3.15, 11.63], [-7.06, -5.24, 12.42], [-7.06, -1.06, 12.42], [-7.06, -9.45, 12.4], [-5.65, 0.0, 13.22], [-8.47, -6.3, 13.22], [-7.06, -7.36, 14.04], [-7.06, -11.54, 14.05], [-7.06, -3.15, 14.06], [-8.45, -5.19, 14.82], [-8.47, -1.1, 14.82], [-8.46, -9.46, 14.75], [-4.24, -0.03, 15.68], [-7.04, -6.25, 15.67], [-5.64, -7.32, 16.52], [-5.65, -11.59, 16.51], [-5.65, -3.15, 16.58], [-7.04, -5.23, 17.27], [-7.03, -1.06, 17.26], [-7.05, -9.44, 17.06], [-5.67, -0.07, 18.28], [-8.46, -6.12, 18.19], [-7.11, -7.29, 18.86], [-7.02, -11.55, 18.82], [-8.56, -9.42, 19.16], [-5.65, -3.15, 6.9], [-4.23, -5.19, 7.8], [-4.24, -1.12, 7.8], [-5.65, -12.52, 8.24], [-5.65, -6.39, 8.24], [-4.23, -7.32, 9.19], [-4.24, -11.58, 9.19], [-4.24, -3.15, 9.26], [-5.65, -5.26, 9.98], [-5.64, -1.04, 9.98], [-5.65, -9.45, 9.86], [-4.23, -12.57, 10.8], [-4.24, -6.34, 10.8], [-2.82, -7.4, 11.62], [-2.82, -11.51, 11.62], [-2.82, -3.15, 11.63], [-4.23, -5.24, 12.42], [-4.23, -1.06, 12.42], [-4.24, -9.45, 12.4], [-2.82, 0.0, 13.22], [-5.65, -6.3, 13.22], [-4.24, -7.36, 14.03], [-4.24, -11.54, 14.03], [-4.24, -3.15, 14.06], [-5.65, -5.2, 14.82], [-5.65, -1.08, 14.84], [-5.65, -9.46, 14.77], [-1.43, -0.05, 15.64], [-4.25, -6.26, 15.65], [-2.81, -7.32, 16.42], [-2.84, -11.56, 16.38], [-2.86, -3.15, 16.59], [-4.24, -5.24, 17.24], [-4.28, -1.06, 17.27], [-4.2, -9.45, 17.03], [-2.86, -0.19, 18.21], [-5.64, -6.17, 18.27], [-4.18, -7.36, 18.71], [-4.25, -11.59, 18.68], [-5.5, -9.49, 19.21], [-2.82, -3.15, 6.9], [-1.41, -5.19, 7.8], [-1.41, -1.12, 7.8], [-2.82, -12.52, 8.24], [-2.82, -6.39, 8.24], [-9.88, -7.32, 9.19], [-9.88, -11.58, 9.19], [-1.41, -3.15, 9.26], [-2.82, -5.26, 9.98], [-2.82, -1.04, 9.98], [-2.82, -9.45, 9.86], [-9.88, -12.57, 10.8], [-9.88, -6.34, 10.8], [-8.47, -7.4, 11.62], [-8.47, -11.51, 11.62], [-8.47, -3.15, 11.63], [-1.41, -5.24, 12.42], [-1.41, -1.06, 12.42], [-9.88, -9.45, 12.4], [-8.47, 0.0, 13.22], [-2.82, -6.3, 13.22], [-9.88, -7.36, 14.03], [-9.88, -11.54, 14.03], [-1.42, -3.15, 14.06], [-2.83, -5.19, 14.81], [-2.84, -1.09, 14.83], [-2.83, -9.45, 14.73], [-7.05, -0.04, 15.65], [-1.4, -6.23, 15.63], [-8.46, -7.32, 16.46], [-8.47, -11.57, 16.53], [-8.45, -3.15, 16.59], [-1.41, -5.21, 17.22], [-1.44, -1.13, 17.22], [-9.91, -9.49, 16.98], [-0.02, -0.07, 17.99], [-2.83, -6.13, 18.19], [-9.88, -7.38, 18.42], [-10.01, -11.52, 18.75], [-2.77, -9.36, 19.25], [-8.56, -8.13, 33.42], [-2.71, -9.03, 33.2], [-9.57, -9.94, 31.31], [-3.72, -10.84, 30.84], [-9.57, -9.94, 28.57], [-1.7, -7.24, 28.12], [-10.57, -11.74, 26.3], [-2.71, -9.04, 25.85], [-8.61, -8.08, 23.64], [-2.73, -9.03, 23.18], [-9.62, -10.1, 21.4], [-3.69, -11.0, 21.17], [-10.58, -11.73, 33.42], [-1.9, -0.03, 33.2], [-0.29, -0.93, 31.31], [-2.91, -1.83, 30.84], [-0.29, -0.93, 28.57], [-3.71, -10.84, 28.12], [-1.29, -2.74, 26.3], [-1.9, -0.03, 25.85], [-10.55, -11.78, 23.62], [-1.85, -0.13, 23.06], [-8.57, -0.9, 19.91], [-2.8, -1.48, 20.21], [-1.3, -2.73, 33.42], [-3.92, -3.63, 33.2], [-2.31, -4.53, 31.31], [-4.93, -5.43, 30.84], [-2.3, -4.54, 28.57], [-2.91, -1.83, 28.12], [-3.31, -6.34, 26.3], [-3.92, -3.64, 25.85], [-1.27, -2.73, 23.5], [-3.89, -3.66, 23.08], [-2.28, -4.38, 21.24], [-4.93, -5.44, 20.49], [-3.31, -6.33, 33.42], [-5.94, -7.23, 33.2], [-4.32, -8.13, 31.31], [-6.95, -9.03, 30.84], [-4.32, -8.14, 28.57], [-4.93, -5.43, 28.12], [-5.33, -9.94, 26.3], [-5.93, -7.24, 25.85], [-3.29, -6.31, 23.52], [-5.93, -7.18, 23.14], [-4.32, -8.14, 21.28], [-7.03, -8.99, 21.31], [-5.33, -9.93, 33.42], [-7.95, -10.83, 33.2], [-6.34, -11.74, 31.31], [-6.14, -0.03, 30.84], [-6.34, -11.74, 28.57], [-6.94, -9.04, 28.12], [-4.52, -0.93, 26.3], [-7.95, -10.84, 25.85], [-5.32, -9.98, 23.61], [-7.95, -10.9, 23.2], [-6.33, -11.65, 21.31], [-5.98, -0.15, 20.74], [-4.52, -0.93, 33.42], [-7.15, -1.83, 33.2], [-5.53, -2.73, 31.31], [-8.16, -3.63, 30.84], [-5.53, -2.74, 28.57], [-6.14, -0.03, 28.12], [-6.54, -4.54, 26.3], [-7.14, -1.83, 25.85], [-4.5, -0.99, 23.51], [-7.19, -1.82, 22.91], [-5.41, -2.77, 21.24], [-8.09, -3.6, 20.55], [-6.54, -4.53, 33.42], [-9.16, -5.43, 33.2], [-7.55, -6.33, 31.31], [-1.7, -7.23, 30.84], [-7.55, -6.34, 28.57], [-8.15, -3.63, 28.12], [-8.56, -8.14, 26.3], [-9.16, -5.44, 25.85], [-6.52, -4.48, 23.49], [-9.16, -5.38, 23.05], [-7.48, -6.3, 21.29], [-1.67, -7.25, 20.93]], "relaxed_positions_A": [[-8.47, -3.15, 6.9], [-7.06, -5.19, 7.8], [-7.06, -1.12, 7.8], [-8.47, -12.52, 8.24], [-8.47, -6.39, 8.24], [-7.06, -7.32, 9.19], [-7.06, -11.58, 9.19], [-7.06, -3.15, 9.26], [-8.47, -5.26, 9.98], [-8.47, -1.04, 9.98], [-8.47, -9.45, 9.86], [-7.06, -12.57, 10.8], [-7.06, -6.34, 10.8], [-5.65, -7.4, 11.62], [-5.65, -11.51, 11.62], [-5.65, -3.15, 11.63], [-7.06, -5.24, 12.42], [-7.06, -1.06, 12.42], [-7.06, -9.45, 12.4], [-5.65, 0.0, 13.22], [-8.47, -6.3, 13.22], [-7.06, -7.36, 14.05], [-7.06, -11.55, 14.05], [-7.05, -3.14, 14.08], [-8.45, -5.21, 14.83], [-8.47, -1.09, 14.83], [-8.46, -9.45, 14.79], [-4.24, -0.03, 15.7], [-7.05, -6.26, 15.69], [-5.65, -7.33, 16.51], [-5.64, -11.58, 16.5], [-5.64, -3.14, 16.68], [-7.03, -5.23, 17.3], [-7.03, -1.04, 17.3], [-7.05, -9.43, 17.13], [-5.65, -0.03, 18.3], [-8.47, -6.13, 18.21], [-7.1, -7.3, 18.92], [-7.04, -11.49, 18.89], [-8.6, -9.37, 19.26], [-5.65, -3.15, 6.9], [-4.23, -5.19, 7.8], [-4.24, -1.12, 7.8], [-5.65, -12.52, 8.24], [-5.65, -6.39, 8.24], [-4.23, -7.32, 9.19], [-4.24, -11.58, 9.19], [-4.24, -3.15, 9.26], [-5.65, -5.26, 9.98], [-5.64, -1.04, 9.98], [-5.65, -9.45, 9.86], [-4.23, -12.57, 10.8], [-4.24, -6.34, 10.8], [-2.82, -7.4, 11.62], [-2.82, -11.51, 11.62], [-2.82, -3.15, 11.63], [-4.23, -5.24, 12.42], [-4.23, -1.06, 12.42], [-4.24, -9.45, 12.4], [-2.82, 0.0, 13.22], [-5.65, -6.3, 13.22], [-4.24, -7.35, 14.04], [-4.24, -11.55, 14.05], [-4.24, -3.14, 14.08], [-5.65, -5.22, 14.84], [-5.65, -1.07, 14.85], [-5.65, -9.45, 14.79], [-1.42, -0.06, 15.67], [-4.24, -6.25, 15.68], [-2.8, -7.31, 16.43], [-2.83, -11.56, 16.41], [-2.88, -3.13, 16.64], [-4.24, -5.25, 17.27], [-4.27, -1.02, 17.33], [-4.2, -9.42, 17.06], [-2.85, -0.09, 18.22], [-5.64, -6.2, 18.27], [-4.18, -7.34, 18.78], [-4.23, -11.52, 18.67], [-5.48, -9.48, 19.3], [-2.82, -3.15, 6.9], [-1.41, -5.19, 7.8], [-1.41, -1.12, 7.8], [-2.82, -12.52, 8.24], [-2.82, -6.39, 8.24], [-9.88, -7.32, 9.19], [-9.88, -11.58, 9.19], [-1.41, -3.15, 9.26], [-2.82, -5.26, 9.98], [-2.82, -1.04, 9.98], [-2.82, -9.45, 9.86], [-9.88, -12.57, 10.8], [-9.88, -6.34, 10.8], [-8.47, -7.4, 11.62], [-8.47, -11.51, 11.62], [-8.47, -3.15, 11.63], [-1.41, -5.24, 12.42], [-1.41, -1.06, 12.42], [-9.88, -9.45, 12.4], [-8.47, 0.0, 13.22], [-2.82, -6.3, 13.22], [-9.88, -7.35, 14.04], [-9.88, -11.55, 14.04], [-1.41, -3.15, 14.09], [-2.83, -5.2, 14.82], [-2.83, -1.08, 14.85], [-2.83, -9.44, 14.75], [-7.06, -0.04, 15.67], [-1.4, -6.23, 15.67], [-8.46, -7.31, 16.48], [-8.48, -11.55, 16.51], [-8.44, -3.14, 16.58], [-1.4, -5.18, 17.25], [-1.43, -1.11, 17.3], [-9.91, -9.48, 17.04], [-0.01, -0.02, 18.02], [-2.84, -6.1, 18.23], [-9.93, -7.33, 18.52], [-9.96, -11.51, 18.81], [-2.78, -9.37, 19.33], [-8.56, -8.18, 33.5], [-2.71, -9.08, 33.28], [-9.57, -9.99, 31.4], [-3.72, -10.89, 30.92], [-9.57, -9.99, 28.65], [-1.7, -7.29, 28.2], [-10.57, -11.79, 26.39], [-2.71, -9.09, 25.93], [-8.62, -8.14, 23.72], [-2.74, -9.1, 23.25], [-9.66, -10.18, 21.48], [-3.73, -11.12, 21.21], [-10.58, -11.78, 33.5], [-1.9, -0.08, 33.28], [-0.29, -0.98, 31.4], [-2.91, -1.88, 30.92], [-0.29, -0.99, 28.65], [-3.72, -10.89, 28.2], [-1.29, -2.79, 26.39], [-1.9, -0.09, 25.93], [-10.59, -11.86, 23.7], [-1.87, -0.17, 23.17], [-8.59, -1.06, 19.84], [-2.87, -1.55, 20.11], [-1.3, -2.78, 33.5], [-3.92, -3.68, 33.28], [-2.31, -4.59, 31.4], [-4.93, -5.49, 30.92], [-2.3, -4.59, 28.65], [-2.91, -1.89, 28.2], [-3.31, -6.39, 26.39], [-3.92, -3.69, 25.93], [-1.24, -2.76, 23.52], [-3.87, -3.69, 23.13], [-2.26, -4.46, 21.3], [-4.95, -5.51, 20.56], [-3.31, -6.38, 33.5], [-5.94, -7.28, 33.28], [-4.32, -8.19, 31.4], [-6.95, -9.09, 30.92], [-4.32, -8.19, 28.65], [-4.93, -5.49, 28.2], [-5.33, -9.99, 26.39], [-5.93, -7.29, 25.93], [-3.28, -6.34, 23.63], [-5.92, -7.21, 23.2], [-4.32, -8.19, 21.37], [-7.03, -9.04, 21.41], [-5.33, -9.98, 33.5], [-7.95, -10.88, 33.28], [-6.34, -11.79, 31.4], [-6.14, -0.08, 30.92], [-6.34, -11.79, 28.65], [-6.94, -9.09, 28.2], [-4.52, -0.99, 26.39], [-7.95, -10.89, 25.93], [-5.33, -10.03, 23.7], [-7.96, -10.96, 23.27], [-6.42, -11.76, 21.4], [-6.03, -0.28, 20.77], [-4.53, -0.98, 33.5], [-7.15, -1.88, 33.28], [-5.53, -2.78, 31.4], [-8.16, -3.68, 30.92], [-5.53, -2.79, 28.65], [-6.14, -0.08, 28.2], [-6.54, -4.59, 26.39], [-7.14, -1.89, 25.93], [-4.51, -1.05, 23.6], [-7.12, -1.85, 23.08], [-5.46, -2.87, 21.3], [-8.33, -4.14, 19.65], [-6.54, -4.58, 33.5], [-9.16, -5.48, 33.28], [-7.55, -6.39, 31.4], [-1.7, -7.29, 30.92], [-7.55, -6.39, 28.65], [-8.15, -3.69, 28.2], [-8.56, -8.19, 26.39], [-9.16, -5.49, 25.93], [-6.53, -4.5, 23.53], [-9.17, -5.43, 23.17], [-7.52, -6.35, 21.37], [-1.68, -7.33, 21.06]], "largest_force_eV_per_A": 0.033}, "notes_on_the_results": {"warnings": ["The joined cell has rearranged, moving an atom of Ge in ScGe by 1.5 Å, and another search could end elsewhere."]}, "run_times": ["structure search with the learned potential PET-MAD and D3 (204 atoms): 230 s on 16 vCPUs (Intel Xeon).", "r²SCAN+rVV10 relaxation of a slab in our DFT code, 3 runs (84 to 204 atoms): 153 to 619 s each on 16 vCPUs (AMD EPYC, Intel Xeon).", "r²SCAN+rVV10 single point of a slab in our DFT code (204 atoms): 391 s on 60 vCPUs (AMD EPYC).", "r²SCAN+rVV10 single point of a slab in our DFT code, 2 runs (84 to 120 atoms): 100 to 128 s each on 16 vCPUs (Intel Xeon)."]}